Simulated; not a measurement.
{"formula": "FeWO4", "space_group": "Cmmm", "property": "effective masses", "method": {"name": "r²SCAN+U without spin–orbit coupling or phonons, as the bare bands' conductivity masses, averaged over each edge's carriers at 300 K", "program": "The DFT code and BoltzTraP2 26.3.1", "known_error": "We have no test on magnets, whose masses depend strongly on the functional and the U."}, "notes": ["A carrier's mass is the harmonic mean over directions.", "The distance to the next band is the least at one k-point, among the states within 0.1 eV of the edge.", "Spin–orbit coupling on its heavy atoms can change the masses markedly.", "The moments are held in their order, which a real crystal may have lost at 300 K. Another order, even of nearly the same energy, can halve or double a heavy mass.", "Values are capped at 50 mₑ. A heavier mass is only rough, and the interpolation's noise can make it far too light.", "These masses can depend strongly on the U, and with the same U two codes differed by a quarter in one of our tests. Real carriers in such a crystal may hop as small polarons, which are left out.", "The remaining notes are on the crystal's structure and ground state.", "The gap in r²SCAN+U may be too narrow, but a U on Mo or W can also open a gap in a crystal that is really a metal.", "The magnetic orders were compared without spin–orbit coupling, which is strong on W, and can change which is lowest.", "r²SCAN+U can choose the wrong magnetic order, or give one to a crystal that really has none."], "caution": "The crystal's structure or ground state is in some doubt; see the notes after the results.", "structure": {"cell": {"a": 6.437, "b": 6.542, "c": 3.121}, "sites": [["Fe", "2a", 0, 0, 0], ["W", "2c", 0.5, 0, 0.5], ["O", "4h", 0.2042, 0, 0.5], ["O", "4i", 0, 0.3063, 0]], "relaxed_in": "r²SCAN+U (U = 2.5 eV on Fe and 3 eV on W)", "starting_structure": "a calculated one from the Alexandria database"}, "values": {"electron_mass_mₑ": 2.1, "electron_masses_by_direction_mₑ": {"along c": 1.4, "along a": 1.9, "along b": 5.1}, "electron_density_of_states_mass_mₑ": 3.7, "effective_density_of_conduction_states_at_300_K_per_cm3": 1.8e+20, "distance_to_the_next_conduction_band_of_its_spin_eV": 0.02, "hole_mass_mₑ": 1.0, "hole_masses_by_direction_mₑ": {"along c": 0.64, "along b": 0.69, "along a": "over 50"}, "hole_density_of_states_mass_mₑ": 3.3, "effective_density_of_valence_states_at_300_K_per_cm3": 1.5e+20, "distance_to_the_next_valence_band_of_its_spin_eV": 1.33}, "ground_state": {"method": "r²SCAN+U", "program": "dft", "energy_above_hull_meV_per_atom": 79, "magnetic_order": "antiferromagnetic"}, "notes_on_the_results": {"notes": ["Holes: 0.64 mₑ along c, 0.69 along b and 97 along a, with a harmonic mean of 1.00. Their density-of-states mass, with all bands and valleys, is 3.30 mₑ. At the edge's own wavevector, the next band of its spin lies 1.51 eV lower. Among the states within 0.1 eV of the edge, that vertical distance falls to about 1.33 eV.", "The magnetic cell is twice as large as the crystal's primitive cell. That folds the bands, so the next band can be the same one, brought from another wavevector.", "The remaining notes are on the crystal's structure and ground state.", "The crystal lies 79 meV per atom above another structure of this formula, a measured one (COD 9008124) in space group P2/c.", "A U works against bonds between atoms of Mo or W, and favours moments in their place. In this crystal, atoms of Mo or W have moments, and their polyhedra share edges or faces. Not all such neighbours really bond. But if these do, their moments, their couplings and the gap may be false, and a form with shorter bonds may be more stable. An oxide may also seem much more stable than it is: of 36 with such moments, the U lowered the energy above the hull in 28, and by over 100 meV per atom in 11."]}, "run_times": {"this_property": ["r²SCAN+U single point with band energies, 5 runs (12 atoms, 300 k-points, spin-polarised): from 12 s (bands at 81 k-points) to 19 s (bands at 320 k-points) on 16 vCPUs (AMD EPYC), summing to 76 s.", "BoltzTraP2, band interpolation and Boltzmann transport (12 atoms, 8 bands, 583 irreducible k-points): 8 s on 4 vCPUs (AMD EPYC).", "Together these used 21 vCPU-minutes."]}}